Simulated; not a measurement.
{"material": "amorphous Al₆₆Sc₃₄ oxide", "family": "amorphous high-κ oxides", "design": {"base": "Al", "second": "Sc", "second_percent": 34, "third": null, "third_percent": 0, "fourth": null, "fourth_percent": 0, "nitrogen": 0}, "nominal_atomic_percent": {"Al": 26.4, "O": 60.0, "Sc": 13.6}, "method": "The learned potential PET-MAD-S 1.6 cooled 6 melts of about 100 atoms (starting temperature 3200 to 3600 K) at 71 to 78 K/ps, with its pressure corrected to DFT's, to 45% of their starting temperature, and then to 300 K in a few ps. r²SCAN+rVV10 then relaxed each glass's atoms and volume at 0 K. Springs kept the hot anions from pairing. So fast a quench leaves more disorder than a real glass has, and the composition may really crystallise or unmix. VASP then calculated the cells in r²SCAN+rVV10 at one k-point, without spin. A cell counts as relaxed if no force is over 0.15 eV/Å. A learned potential proposes how the ions follow a strain or a field, and directions in which it slides are pinned. That can leave one cell's modulus a fifth too high. The moduli are Voigt's averages, an upper bound. Neighbours are counted within 1.32 times the cation's usual distance to its three nearest anions, and their means are over the cations. The mean bond length averages each kind of bond's median. The formation energy is from the elements' crystals and molecules, whose runs had their own cutoff and k-meshes, with no correction. The electrons' responses are plain r²SCAN's. The spectrum is of independent electrons on a finer mesh, with the empty bands raised by HSE06's shift. Tauc's line is fitted where α is 30,000 to 200,000 per cm, and no gap is given where it ends well below the cells' lowest transitions. The index is at 633 nm, from ε∞ in a finite field, with that spectrum's dispersion.", "check_against_measurements": {"summary": "Against measurements on dense films and bulk glasses of oxides and oxynitrides, this method's mean error, and its root-mean-square error in a change, were: density 1% low and 5% (45 cases); Young's modulus 18% low and 21% (29 cases); index 1% high and 3% (34 cases); dielectric constant κ 3% low and 37% (76 cases); Tauc gap 13% low and 23% (31 cases, and 1 with no value). Over amorphous materials of all sorts, they were 1% high and 2% for 50 bond lengths, and 1% high and 13% for 53 coordination numbers. No formation energy or thermal conductivity was compared.", "properties": {"density": {"bar": "met", "least_change_taken_as_resolved": "12%"}, "Young's modulus": {"bar": "missed, with an error in a change of 21% (23% among films), against a bar of 11% and 64% for predicting no change", "least_change_taken_as_resolved": "26%"}, "refractive index": {"bar": "missed, with an error in a change of 4.1% among films, against a bar of 3.5% and 19% for predicting no change", "least_change_taken_as_resolved": "7%"}, "dielectric constant κ": {"bar": "missed, with an error in a change of 37% (45% among films), against a bar of 15% and 90% for predicting no change", "least_change_taken_as_resolved": "57%"}, "Tauc gap": {"bar": "missed, with an error in a change of 23%, against a bar of 9% and 39% for predicting no change", "least_change_taken_as_resolved": "26%"}, "mean bond length": {"bar": "missed, with an error in a change of 2.7% among films, against a bar of 2% and 22% for predicting no change", "least_change_taken_as_resolved": "4%"}, "mean coordination number": {"bar": "missed, with an error in a change of 13% (15% among films), against a bar of 10% and 69% for predicting no change", "least_change_taken_as_resolved": "17%"}}}, "density_g_per_cm3": {"mean": 3.408, "standard_error": 0.018, "cells": 6}, "youngs_modulus_gpa": {"mean": 142.973, "standard_error": 4.065, "cells": 6}, "refractive_index": {"mean": 1.83, "standard_error": 0.009, "cells": 4}, "static_dielectric_constant": {"mean": 12.296, "standard_error": 0.845, "cells": 4}, "tauc_gap_ev": {"mean": 5.883, "standard_error": 0.046, "cells": 4}, "mean_coordination": {"mean": 5.033, "standard_error": 0.042, "cells": 6}, "mean_bond_length_angstrom": {"mean": 1.926, "standard_error": 0.005, "cells": 6}, "formation_energy_ev_per_atom": {"mean": -3.426, "standard_error": 0.004, "cells": 6}, "reuss_lower_bound_on_youngs_modulus_gpa": 126.048, "neighbours": {"Al": {"O": {"number": 4.563, "median_distance_angstrom": 1.802}}, "O": {"Al": {"number": 2.003, "median_distance_angstrom": 1.802}, "Sc": {"number": 1.353, "median_distance_angstrom": 2.11}}, "Sc": {"O": {"number": 5.939, "median_distance_angstrom": 2.11}}}, "spectrum": {"note": "Near and below the gap it includes the defect states that so fast a quench leaves.", "photon_energy_ev": [4.9, 5.4, 5.9, 6.4, 6.9, 7.4, 7.9, 8.4, 8.9], "epsilon_2": [0.0, 0.0, 0.03, 0.268, 0.952, 1.999, 2.71, 3.093, 3.351]}, "notes_on_the_results": {"remarks": ["HSE06's highest filled and lowest empty levels at Γ, which may be a defect's, lie 5.73, 5.60, 5.45, 5.66 eV apart in the cells. It puts the six levels on each side of the gap 1.35 eV further apart, on average, than r²SCAN does.", "Tauc's line is fitted to the cells' mean r²SCAN spectrum of independent electrons, raised by that much, where α is 30,000 to 200,000 cm⁻¹. α first reaches 10,000 cm⁻¹ at 6.10 eV and 100,000 cm⁻¹ at 6.75 eV.", "The cells' own indices are 1.844, 1.812, 1.845, 1.817, and those cells' mean density is 3.415 g/cm³."]}, "run_times": ["melt and quench on the learned potential PET-MAD-S 1.6 (with VASP's single points, to correct its pressure), 6 runs (100 atoms): 3,827 to 7,983 s each on 4 vCPUs (AMD EPYC, Intel Xeon).", "r²SCAN+rVV10 relaxation in VASP, 6 runs (100 atoms): 215 to 1,159 s each on 16 vCPUs (AMD EPYC, Intel Xeon).", "r²SCAN response to a field in VASP, 4 runs (100 atoms): 725 to 1,740 s each on 16 vCPUs (AMD EPYC, Intel Xeon).", "r²SCAN+rVV10 force constants in VASP, 4 runs (100 atoms): 479 to 992 s each on 16 vCPUs (AMD EPYC, Intel Xeon).", "r²SCAN+rVV10 elastic constants in VASP, 6 runs (100 atoms): 694 to 1,860 s each on 16 vCPUs (AMD EPYC, Intel Xeon).", "HSE06 levels in VASP, 4 runs (100 atoms): 149 to 238 s each on 16 vCPUs (AMD EPYC, Intel Xeon).", "r²SCAN optical spectrum in VASP, 4 runs (100 atoms): 505 to 707 s each on 16 vCPUs (AMD EPYC, Intel Xeon)."]}